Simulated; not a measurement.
{"material": "amorphous C₆₀B₃₀H₁₀ at 1.807 g/cm³", "nominal_atomic_percent": {"B": 30.0, "C": 60.0, "H": 10.0}, "how_its_cells_were_made": "Learned potentials (NEPs) cooled 6 melts of about 110 atoms (starting temperature 3700 to 4000 K) at 8 to 35 K/ps, at the stated density. Of several coolings of each, the amorphous one of lowest energy was annealed by the learned potential PET-MAD. The amorphous ones were 6 from NEP89. VASP, in r²SCAN+rVV10 without spin, then relaxed each glass's atoms at 0 K. Springs hindered gas molecules from forming while it was hot. The density is an input. So fast a quench leaves far more dangling bonds than a real film has, and the composition may really crystallise or unmix.", "cell": "Number 3 of 6. One cell's values scatter about the glass's.", "atoms_in_the_cell": {"B": 33, "C": 66, "H": 11}, "structure": {"method": "A learned potential's quench, last relaxed in r²SCAN+rVV10 by our DFT code.", "cubic_cell_side_angstrom": 10.217, "positions_angstrom": {"B": [[7.55, 1.64, 6.17], [3.14, 6.64, 6.5], [9.43, 7.98, 9.04], [9.0, 9.9, 7.43], [8.06, 6.85, 4.7], [9.85, 7.97, 1.32], [4.63, 4.51, 5.59], [6.33, 7.23, 2.67], [6.61, 10.21, 6.72], [8.96, 10.2, 10.17], [9.83, 0.73, 3.05], [3.21, 9.7, 7.59], [3.18, 6.43, 1.87], [1.63, 7.6, 3.6], [6.11, 3.09, 7.88], [1.9, 4.57, 8.75], [0.24, 0.9, 9.58], [4.08, 6.95, 4.44], [2.47, 1.15, 5.51], [7.84, 1.5, 2.39], [2.64, 2.27, 7.84], [2.42, 10.13, 0.5], [8.46, 3.85, 7.1], [6.53, 2.83, 0.11], [0.55, 7.24, 5.75], [3.86, 4.38, 7.31], [3.35, 9.11, 4.61], [3.99, 8.57, 1.82], [4.91, 6.2, 0.64], [3.81, 8.54, 9.19], [5.14, 4.31, 1.67], [6.05, 2.87, 3.97], [4.7, 8.7, 7.68]], "C": [[9.72, 6.53, 6.63], [4.26, 3.63, 9.53], [0.54, 0.86, 1.96], [7.59, 2.56, 7.55], [6.7, 2.51, 2.63], [2.04, 9.05, 6.75], [7.8, 2.09, 10.04], [10.07, 3.7, 7.14], [9.13, 0.69, 8.66], [5.47, 3.01, 9.25], [5.55, 7.0, 5.07], [6.0, 0.85, 5.76], [8.19, 1.82, 8.73], [6.17, 1.92, 5.11], [7.61, 7.16, 1.72], [8.56, 0.81, 3.77], [8.47, 8.6, 8.04], [0.48, 2.6, 6.44], [4.48, 7.14, 7.2], [6.19, 3.21, 1.54], [1.73, 0.57, 9.44], [3.23, 5.1, 6.06], [4.17, 4.53, 0.48], [5.59, 6.58, 6.41], [7.12, 8.4, 8.34], [0.57, 4.66, 7.89], [5.39, 4.25, 7.06], [8.71, 1.56, 5.11], [1.13, 6.62, 10.07], [2.99, 9.96, 5.87], [2.79, 0.45, 2.93], [6.76, 7.59, 9.53], [9.93, 1.09, 0.8], [0.01, 6.0, 7.92], [9.2, 7.26, 3.74], [2.07, 5.6, 9.89], [1.03, 7.4, 1.08], [0.27, 7.49, 4.28], [0.21, 6.87, 8.99], [2.75, 1.56, 3.95], [4.2, 6.16, 3.11], [8.45, 1.33, 0.93], [7.7, 5.16, 6.65], [3.74, 9.25, 0.37], [1.81, 2.13, 6.55], [7.67, 7.8, 0.39], [2.75, 7.69, 4.74], [3.83, 9.61, 3.09], [6.32, 5.36, 6.76], [4.83, 4.91, 3.02], [4.47, 7.31, 8.67], [1.98, 7.35, 2.12], [2.61, 0.78, 8.39], [4.86, 7.16, 2.01], [9.98, 1.99, 5.33], [2.02, 7.63, 6.16], [1.87, 0.37, 1.87], [3.15, 3.59, 8.53], [3.16, 5.5, 0.61], [8.92, 8.61, 0.22], [6.63, 7.04, 4.18], [8.49, 6.22, 6.07], [5.31, 4.21, 4.22], [8.93, 7.45, 2.4], [6.18, 9.13, 7.62], [5.53, 6.94, 9.64]], "H": [[7.51, 6.06, 1.56], [6.3, 4.72, 4.4], [2.15, 2.39, 3.59], [4.52, 10.05, 0.3], [1.06, 9.48, 6.92], [9.54, 9.94, 6.37], [3.78, 1.93, 4.03], [8.02, 10.07, 3.89], [4.82, 10.08, 3.28], [2.3, 4.73, 5.62], [0.49, 1.69, 4.57]]}}, "density": {"method": "It's an input.", "g_per_cm3": 1.81}, "pressure": {"method": "The static pressure at that density, in r²SCAN+rVV10 by our DFT code.", "known_error": "It was within 1.5 GPa of VASP's in 19 films. It depends on the quench, and isn't a prediction of a deposited film's stress.", "gpa": -0.7}, "thermal_conductivity": {"method": "Calculated by the harmonic theory of Allen and Feldman, in r²SCAN+rVV10 without spin, by our plane-wave PAW DFT code. That relaxed the cell's atoms again at its volume, to 0.003 eV/Å, and found its force constants by perturbation theory, at 500 eV and the k-point (¼, ¼, ¼). They were interpolated to 4×4×4 wavevectors. The long-ranged forces of the Born charges are left out in this cell, where the filled and empty levels at that k-point, which may be a defect's, lie within 0.5 eV, and the levels there are smeared by 0.05 eV. A mode's diffusivity sums its couplings to the others by the heat flux, and we gave that sum's delta function a Gaussian's standard deviation of 2.3 meV, which is four spacings of the lower half of the modes. The modes have Bose–Einstein statistics, and the structure is frozen at every temperature. Anharmonicity, the long free paths of sound waves, any electrons' heat and a film's interfaces are left out.", "known_error": "It failed its check, and can read far too low. For 17 films of silicon nitride, silicon and carbon at room temperature, it gave a median 0.7 of the measured value, and 0.4 to 1.0 for eight in ten. It told them apart no better than one constant does. Hydrogenated silicon came out at a third of the measured value, and a bulk diamond-like carbon at under a tenth. Three carbon films read 0.8 to 1.5 at room temperature, and 0.4 to 0.9 at 100 K.", "at_300_k_w_per_m_k": 1.43, "along_x_y_and_z_at_300_k_w_per_m_k": [1.54, 0.947, 1.8], "by_temperature_w_per_m_k": {"100 K": 0.41, "150 K": 0.699, "200 K": 0.979, "250 K": 1.22, "300 K": 1.43, "400 K": 1.73, "500 K": 1.93, "600 K": 2.06}}, "run_times": ["r²SCAN+rVV10 relaxation, perturbation theory and Allen–Feldman sums in our DFT code (110 atoms): 444 s on 16 vCPUs (AMD EPYC)."]}